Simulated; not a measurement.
{"formula": "Sr2Zn3As2O2", "space_group": "I4/mmm", "property": "orbital make-up of the electronic states", "method": {"name": "r²SCAN, with Löwdin's projections of the states", "program": "our DFT code", "known_error": "In our tests on 61 crystals, our DFT code and VASP agreed within 0.05 eV on a centre and 1 point on a share nine times in ten, but another choice of orbitals often changes a share by 10 to 60% of itself, and typically moves a centre by 0.1 eV, or by 0.3 for an early metal's d and 0.7 for a metal's p."}, "notes": ["Our DFT code projects the states on free atoms' orbitals, made orthogonal by Löwdin's method, and our own script averages over energy, so counts and shares are approximate.", "A shell's centre is the mean energy of the middle 80% of its filled states, over all its element's atoms, and its marks are the means around their 10% and 90% points. Its count includes its share of the bonds, so a formally empty shell has one too.", "What a shell has below the lowest energy that is counted, as in the 2s bands of N, O and F, is left out, so its count can be short.", "In our tests against measurement (in arXiv:1505.05245 and arXiv:2007.11150), r²SCAN put the d states of Zn and Cd 1.6 to 3.2 eV too high.", "Energies are from the valence-band top, and states are counted down to −12 eV, or −17 for Zn 3d and As 4s. A shell may have gaps between its marks, so its centre is a mean and needn't be a level. Weight in a distant band can pull a mark far out, and the centre too.", "The shares of the highest filled and the lowest empty state are means over any states that are degenerate with them. Those within 0.3 eV can differ, since a flatter band nearby can outweigh that state.", "The empty d shell of Sr is projected on for the shares, and not for the counts.", "The d shell of Sr is wide enough to take in part of the neighbours' states, so its weight in the filled states can be too high.", "The remaining notes are on the crystal's structure and ground state.", "The gap of an oxide of Zn, Cd, In or tetravalent Sn in r²SCAN is often half the real one."], "caution": "Some of these results are doubtful; see the notes after them.", "structure": {"cell": {"a": 4.081, "c": 18.977}, "sites": [["Sr", "4e", 0, 0, 0.4153], ["Zn", "2a", 0, 0, 0], ["Zn", "4d", 0, 0.5, 0.25], ["As", "4e", 0, 0, 0.1693], ["O", "4c", 0, 0.5, 0]], "relaxed_in": "r²SCAN", "starting_structure": "a calculated one from the Materials Project"}, "values": {"filled_shells": {"Zn 3d": {"electrons_per_atom": 10.0, "centre_eV": -7.08, "lower_mark_eV": -7.6, "upper_mark_eV": -5.9}, "As 4s": {"electrons_per_atom": 1.8, "centre_eV": -10.72, "lower_mark_eV": -11.8, "upper_mark_eV": -5.6}, "As 4p": {"electrons_per_atom": 4.7, "centre_eV": -2.57, "lower_mark_eV": -5.5, "upper_mark_eV": -0.8}, "O 2p": {"electrons_per_atom": 5.4, "centre_eV": -3.17, "lower_mark_eV": -6.0, "upper_mark_eV": -1.7}}, "shares_within_0.3_eV_of_the_valence_band_top_percent": {"As 4p": 81, "O 2p": 6, "Sr 4d": 5, "Zn 3d": 5, "the rest": 3}, "shares_within_0.3_eV_of_the_conduction_band_bottom_percent": {"Sr 4d": 15, "As 4p": 3, "O 2p": 1, "Zn 3d": 1, "the rest": 80}, "shares_of_the_highest_filled_state_percent": {"As 4p": 88, "Zn 3d": 4, "Sr 4d": 3, "O 2p": 3, "the rest": 2}, "shares_of_the_lowest_empty_state_percent": {"Sr 4d": 18, "Zn 3d": 1, "the rest": 81}}, "ground_state": {"method": "r²SCAN", "program": "our DFT code", "energy_above_hull_meV_per_atom": 0, "magnetic_order": "none"}, "notes_on_the_results": {"notes": ["The rest of the states lies in shells that aren't named, such as most elements' outer s, or in no orbital, as between the atoms. At the conduction-band bottom it is so large that the named shells are a poor description. Most metals' empty p shells aren't projected on, so their neighbours' counts and shares take in part of that weight."]}, "run_times": {"this_property": ["Our DFT code, r²SCAN single point with density of states, 2 runs (9 atoms, 7×7×7 k-mesh, 14×14×14 k-mesh for the density of states): 14 to 16 s each on 16 vCPUs (AMD EPYC).", "Of these, the runs added for the analysis of the shells (methods run: r²SCAN) used 4.3 vCPU-minutes.", "Of these, the runs added for the analysis of the band edges (methods run: r²SCAN) used 3.7 vCPU-minutes.", "A calculation may also rest on runs that weren't added for it."]}}